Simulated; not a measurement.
{"formula": "Zr5MoZn4", "space_group": "P4/mmm", "property": "relaxed structure and formation energy", "method": {"name": "r²SCAN", "program": "dft", "known_error": "On alloys and other crystals with few anions or none in our tests, it missed measured formation enthalpies by 0.05 eV per atom and volumes by 1.5% on average. Its competing phases and elements may have used one too. Put on one zero, their energies agreed within 0.13 meV per atom in nine of ten, but about one magnetic run in fifty ended in another state."}, "notes": ["A learned potential took the relaxation's first steps, and DFT finished it. No distortion of lower symmetry was looked for, except any that an order of spins or orbitals brings, so the crystal may be unstable against one.", "The hull is built from a list of measured and predicted phases of these elements, in the same method. Most of those were relaxed by a learned potential and then loosely by DFT, which in a few left the potential's cell as it was.", "In our tests the cohesive energies of 22 transition metals missed by 0.4 eV per atom on average, and a compound carries its elements' errors in proportion.", "The states at the Fermi level are averaged over about 0.1 eV.", "A label such as Zr1 counts that element's sites, in the structure's order.", "The formation energy is relative to ω-Zr (lower in r²SCAN than its usual form), bcc Mo and hcp Zn.", "Our list of phases has no other structure of this formula, so none was compared."], "structure": {"cell": {"a": 3.37, "c": 16.313}, "sites": [["Zr", "1a", 0, 0, 0], ["Zr", "2g", 0, 0, 0.2007], ["Zr", "2g", 0, 0, 0.4039], ["Mo", "1d", 0.5, 0.5, 0.5], ["Zn", "2h", 0.5, 0.5, 0.0999], ["Zn", "2h", 0.5, 0.5, 0.3007]], "relaxed_in": "r²SCAN", "before_relaxation": {"source": "a calculated one from the Alexandria database", "space_group": "P4/mmm", "cell": {"a": 3.392, "c": 16.343}, "sites": [["Zr", "1a", 0, 0, 0], ["Zr", "2g", 0, 0, 0.2007], ["Zr", "2g", 0, 0, 0.4038], ["Mo", "1d", 0.5, 0.5, 0.5], ["Zn", "2h", 0.5, 0.5, 0.1], ["Zn", "2h", 0.5, 0.5, 0.3007]]}}, "values": {"formation_energy_eV_per_atom": -0.268, "energy_above_hull_meV_per_atom": 10, "cohesive_energy_eV_per_atom": 4.27, "band_gap_eV": 0.0, "states_at_fermi_level_per_eV_per_atom": 0.54, "unenhanced_sommerfeld_coefficient_mJ_per_K2_per_mol_of_atoms": 1.28, "density_g_per_cm3": 7.29, "volume_Å3_per_atom": 18.52, "magnetic_order": "none", "dimensions_of_bonding": 3, "is_polar": false, "nearest_neighbours_Å": {"Zr–Mo": 2.85, "Zr–Zn": 2.89}, "neighbours": {"Zr1": "8 Zn at 2.89 Å and 6 Zr (2 at 3.27 and 4 at 3.37 Å)", "Zr2": "8 Zn (4 at 2.89 and 4 at 2.90 Å) and 6 Zr (1 at 3.27, 1 at 3.31 and 4 at 3.37 Å)", "Zr3": "4 Mo at 2.85 Å, 4 Zn at 2.92 Å and 6 Zr (1 at 3.14, 1 at 3.31 and 4 at 3.37 Å)", "Mo": "8 Zr at 2.85 Å, 2 Zn at 3.25 Å and 4 Mo at 3.37 Å", "Zn1": "8 Zr (4 at 2.89 and 4 at 2.90 Å) and 6 Zn (1 at 3.26, 1 at 3.28 and 4 at 3.37 Å)", "Zn2": "8 Zr (4 at 2.89 and 4 at 2.92 Å), 1 Mo at 3.25 Å and 5 Zn (1 at 3.28 and 4 at 3.37 Å)"}, "lowest_mixture_of_other_formulas": [{"formula": "Zr6MoZn5", "space_group": "Cmmm", "share_of_atoms": 0.96, "formation_energy_eV_per_atom": -0.285, "structure_is_from": "Alexandria"}, {"formula": "ZrMo2", "space_group": "Fd-3m", "share_of_atoms": 0.03, "formation_energy_eV_per_atom": -0.13, "structure_is_from": "the Materials Project"}, {"formula": "Zr", "share_of_atoms": 0.01}], "energy_above_that_mixture_meV_per_atom": 10}, "notes_on_the_results": {"notes": ["The relaxed crystal is itself among the listed phases, one from Alexandria.", "No lower state came from starting with parallel or opposed spins."]}, "run_times": {"relaxation_and_ground_state": ["The learned potential PET-MAD, first guess at the structure, which DFT may not use (10 atoms): 14 s on 4 vCPUs (AMD EPYC).", "r²SCAN single point, 6 runs (10 atoms): from 12 s (50 k-points, spin-polarised) to 30 s (256 k-points, spin-polarised, light settings) on 4 vCPUs (AMD EPYC), summing to 1.9 min.", "r²SCAN single point, 4 runs (20 atoms, 128 k-points, spin-polarised, light settings): 16 to 26 s each on 16 vCPUs (AMD EPYC), summing to 79 s.", "r²SCAN relaxation (10 atoms, 256 k-points, 5 steps): 9 s on 16 vCPUs (AMD EPYC).", "r²SCAN single point with band energies (10 atoms, 256 k-points, bands at 141 k-points): 11 s on 16 vCPUs (AMD EPYC).", "Together these used 35 vCPU-minutes."]}}